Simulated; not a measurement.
{"material": "amorphous Si₅₇B₄₃ oxide", "family": "silicate glasses and oxynitrides", "design": {"base": "Si", "second": "B", "second_percent": 43, "third": null, "third_percent": 0, "fourth": null, "fourth_percent": 0, "nitrogen": 0}, "nominal_atomic_percent": {"B": 15.44, "O": 64.09, "Si": 20.47}, "method": "One cell of this glass, which learned potentials quenched from the melt and DFT then relaxed. One cell's values scatter about the glass's. Springs kept the hot anions from pairing. So fast a quench leaves more disorder than a real glass has, and the composition may really crystallise or unmix. VASP then calculated the cells in r²SCAN+rVV10 at one k-point, without spin. A cell counts as relaxed if no force is over 0.15 eV/Å. A learned potential proposes how the ions follow a strain or a field, and directions in which it slides are pinned. That can leave one cell's modulus a fifth too high. The moduli are Voigt's averages, an upper bound. Neighbours are counted within 1.32 times the cation's usual distance to its three nearest anions, and their means are over the cations. The mean bond length averages each kind of bond's median. The formation energy is from the elements' crystals and molecules, whose runs had their own cutoff and k-meshes, with no correction. The electrons' responses are plain r²SCAN's. The spectrum is of independent electrons on a finer mesh, with the empty bands raised by HSE06's shift. Tauc's line is fitted where α is 30,000 to 200,000 per cm, and no gap is given where it ends well below the cells' lowest transitions. The index is at 633 nm, from ε∞ in a finite field, with that spectrum's dispersion.", "check_against_measurements": {"summary": "Against measurements on dense films and bulk glasses of oxides and oxynitrides, this method's mean error, and its root-mean-square error in a change, were: density 1% low and 5% (45 cases); Young's modulus 18% low and 21% (29 cases); index 1% high and 3% (34 cases); dielectric constant κ 3% low and 37% (76 cases); Tauc gap 13% low and 23% (31 cases, and 1 with no value). Over amorphous materials of all sorts, they were 1% high and 2% for 50 bond lengths, and 1% high and 13% for 53 coordination numbers. No formation energy or thermal conductivity was compared.", "properties": {"density": {"bar": "met", "least_change_taken_as_resolved": "12%"}, "Young's modulus": {"bar": "missed, with an error in a change of 21% (23% among films), against a bar of 11% and 64% for predicting no change", "least_change_taken_as_resolved": "26%"}, "refractive index": {"bar": "missed, with an error in a change of 4.1% among films, against a bar of 3.5% and 19% for predicting no change", "least_change_taken_as_resolved": "7%"}, "dielectric constant κ": {"bar": "missed, with an error in a change of 37% (45% among films), against a bar of 15% and 90% for predicting no change", "least_change_taken_as_resolved": "57%"}, "Tauc gap": {"bar": "missed, with an error in a change of 23%, against a bar of 9% and 39% for predicting no change", "least_change_taken_as_resolved": "26%"}, "mean bond length": {"bar": "missed, with an error in a change of 2.7% among films, against a bar of 2% and 22% for predicting no change", "least_change_taken_as_resolved": "4%"}, "mean coordination number": {"bar": "missed, with an error in a change of 13% (15% among films), against a bar of 10% and 69% for predicting no change", "least_change_taken_as_resolved": "17%"}}}, "atoms_in_the_cell": {"B": 16, "O": 66, "Si": 21}, "density_g_per_cm3": 2.147, "youngs_modulus_gpa": 49.882, "mean_coordination": 3.568, "mean_bond_length_angstrom": 1.526, "formation_energy_ev_per_atom": -2.819, "static_dielectric_constant": 3.745, "refractive_index": 1.477, "tauc_gap_ev": 8.449, "bulk_modulus_gpa": 36.011, "shear_modulus_gpa": 19.652, "electronic_dielectric_constant": 2.16, "hse06_gap_between_levels_at_gamma_ev": 7.597, "failures": [], "structure_from_the_learned_potential": {"cubic_cell_side_angstrom": 11.198, "positions_angstrom": {"B": [[9.865, 4.147, 10.196], [2.752, 4.038, 8.478], [9.394, 4.5, 7.784], [2.342, 3.568, 1.6], [3.282, 8.24, 9.098], [1.494, 3.838, 3.934], [0.547, 9.949, 4.419], [7.822, 9.623, 3.28], [8.253, 0.051, 6.903], [4.406, 7.307, 4.724], [0.553, 9.574, 2.086], [4.104, 9.012, 6.729], [4.604, 9.196, 10.938], [4.213, 7.054, 2.393], [10.268, 10.084, 9.373], [10.389, 6.665, 2.818]], "O": [[7.677, 4.72, 1.788], [10.543, 10.22, 1.952], [6.445, 4.442, 4.102], [10.01, 3.903, 8.853], [1.393, 3.644, 2.581], [4.384, 5.937, 4.781], [2.95, 7.135, 1.901], [5.108, 0.918, 7.918], [4.839, 3.745, 6.07], [7.532, 7.025, 0.394], [0.399, 1.374, 7.085], [2.422, 3.706, 7.204], [2.421, 7.193, 8.935], [1.225, 9.644, 3.26], [0.281, 1.105, 0.75], [2.564, 0.235, 8.123], [0.404, 4.275, 4.629], [8.424, 5.402, 8.021], [5.306, 8.472, 0.679], [7.636, 10.07, 7.23], [9.477, 9.108, 8.829], [9.046, 4.157, 3.946], [7.244, 7.69, 8.167], [3.661, 5.788, 10.827], [5.004, 10.437, 10.556], [4.315, 7.959, 5.912], [7.436, 9.721, 0.061], [1.009, 8.785, 1.071], [7.368, 8.632, 2.452], [1.834, 4.73, 9.231], [8.93, 0.971, 1.281], [6.489, 2.98, 8.876], [7.084, 0.574, 9.644], [9.158, 7.919, 6.456], [7.67, 1.253, 7.21], [9.766, 6.947, 4.008], [0.55, 6.77, 2.699], [8.603, 9.295, 4.335], [3.419, 1.554, 6.006], [7.362, 2.352, 2.897], [10.175, 2.103, 4.979], [9.792, 4.21, 6.521], [4.514, 7.863, 3.486], [9.948, 10.617, 10.582], [6.5, 5.848, 6.318], [7.495, 10.941, 3.141], [3.984, 3.7, 8.977], [3.94, 8.838, 8.081], [4.095, 10.286, 6.257], [0.185, 10.527, 8.709], [8.973, 5.053, 10.695], [3.496, 8.629, 10.396], [5.572, 4.19, 11.099], [0.514, 0.026, 4.857], [2.02, 3.027, 0.395], [5.907, 5.538, 8.855], [10.648, 3.422, 11.047], [6.366, 0.791, 0.994], [1.008, 1.788, 9.55], [5.085, 6.127, 1.863], [11.115, 8.95, 5.095], [1.185, 6.394, 0.056], [3.589, 4.087, 1.747], [9.706, 6.358, 1.691], [2.666, 3.562, 4.558], [9.489, 11.167, 6.339]], "Si": [[7.536, 0.979, 2.103], [7.645, 3.916, 3.184], [6.928, 8.427, 0.908], [2.254, 6.04, 10.084], [7.011, 6.118, 7.828], [3.328, 3.159, 5.969], [6.549, 1.439, 8.388], [0.67, 2.362, 11.012], [6.488, 11.005, 10.912], [1.04, 0.676, 8.394], [1.436, 7.251, 1.42], [10.732, 0.871, 5.83], [9.663, 8.25, 4.964], [10.205, 0.123, 0.808], [5.566, 4.983, 5.323], [10.144, 3.717, 5.039], [4.499, 5.033, 0.793], [3.804, 0.443, 7.103], [8.462, 5.772, 0.855], [8.414, 8.701, 7.676], [5.475, 4.103, 9.466]]}}, "structure_relaxed_by_dft": {"cubic_cell_side_angstrom": 11.204, "positions_angstrom": {"B": [[9.873, 4.142, 10.207], [2.745, 4.028, 8.493], [9.398, 4.502, 7.79], [2.352, 3.579, 1.601], [3.277, 8.239, 9.105], [1.49, 3.864, 3.938], [0.556, 9.959, 4.424], [7.825, 9.617, 3.282], [8.257, 0.058, 6.895], [4.426, 7.326, 4.713], [0.569, 9.578, 2.093], [4.114, 9.008, 6.732], [4.593, 9.208, 10.953], [4.221, 7.075, 2.382], [10.276, 10.082, 9.388], [10.384, 6.668, 2.822]], "O": [[7.675, 4.721, 1.791], [10.557, 10.217, 1.965], [6.446, 4.421, 4.11], [10.009, 3.897, 8.86], [1.401, 3.672, 2.583], [4.408, 5.951, 4.753], [2.95, 7.127, 1.906], [5.108, 0.908, 7.926], [4.826, 3.768, 6.081], [7.52, 7.021, 0.387], [0.389, 1.382, 7.103], [2.415, 3.693, 7.216], [2.41, 7.192, 8.945], [1.243, 9.659, 3.267], [0.286, 1.096, 0.755], [2.563, 0.24, 8.124], [0.397, 4.309, 4.625], [8.42, 5.401, 8.031], [5.296, 8.49, 0.699], [7.646, 10.077, 7.226], [9.476, 9.116, 8.833], [9.049, 4.162, 3.948], [7.243, 7.694, 8.167], [3.668, 5.798, 10.822], [5.0, 10.446, 10.562], [4.349, 7.962, 5.911], [7.43, 9.719, 0.058], [1.022, 8.786, 1.076], [7.367, 8.625, 2.452], [1.83, 4.72, 9.252], [8.938, 0.957, 1.272], [6.483, 2.979, 8.873], [7.089, 0.567, 9.642], [9.162, 7.921, 6.464], [7.666, 1.259, 7.208], [9.771, 6.94, 4.021], [0.541, 6.773, 2.696], [8.606, 9.29, 4.338], [3.427, 1.558, 6.009], [7.388, 2.347, 2.899], [10.207, 2.12, 4.977], [9.789, 4.22, 6.521], [4.516, 7.889, 3.476], [9.957, 10.602, 10.603], [6.509, 5.852, 6.312], [7.511, 10.937, 3.127], [3.98, 3.693, 8.988], [3.938, 8.827, 8.083], [4.083, 10.286, 6.263], [0.185, 10.536, 8.724], [8.983, 5.049, 10.712], [3.492, 8.63, 10.404], [5.579, 4.197, 11.096], [0.529, 0.027, 4.879], [2.029, 3.016, 0.405], [5.898, 5.538, 8.842], [10.664, 3.422, 11.06], [6.374, 0.794, 0.988], [1.015, 1.79, 9.562], [5.098, 6.149, 1.85], [11.113, 8.958, 5.081], [1.185, 6.384, 0.065], [3.597, 4.111, 1.741], [9.69, 6.378, 1.696], [2.655, 3.571, 4.572], [9.491, 11.191, 6.327]], "Si": [[7.547, 0.975, 2.099], [7.651, 3.914, 3.187], [6.921, 8.425, 0.91], [2.249, 6.039, 10.092], [7.012, 6.121, 7.826], [3.322, 3.162, 5.975], [6.549, 1.437, 8.389], [0.677, 2.357, 11.026], [6.488, 11.009, 10.914], [1.038, 0.678, 8.406], [1.438, 7.249, 1.424], [10.744, 0.882, 5.834], [9.665, 8.249, 4.971], [10.218, 0.109, 0.816], [5.57, 4.988, 5.32], [10.152, 3.734, 5.041], [4.51, 5.05, 0.784], [3.804, 0.442, 7.106], [8.458, 5.775, 0.856], [8.415, 8.706, 7.681], [5.471, 4.105, 9.462]]}}, "run_times": ["melt and quench on the learned potential PET-MAD-S 1.6, 4 runs (103 atoms): 3,128 to 8,775 s each on 4 vCPUs (AMD EPYC, Intel Xeon).", "r²SCAN+rVV10 relaxation in VASP, 6 runs (103 atoms): 243 to 1,478 s each on 16 vCPUs (AMD EPYC, Intel Xeon).", "r²SCAN response to a field in VASP, 4 runs (103 atoms): 1,068 to 1,811 s each on 16 vCPUs (AMD EPYC).", "r²SCAN response to a field in VASP (again, by damped steps, as the Born charges had missed their sum rule), 4 runs (103 atoms): 1,287 to 3,135 s each on 16 vCPUs (AMD EPYC, Intel Xeon).", "r²SCAN+rVV10 force constants in VASP, 4 runs (103 atoms): 447 to 505 s each on 16 vCPUs (AMD EPYC, Intel Xeon).", "r²SCAN+rVV10 elastic constants in VASP, 6 runs (103 atoms): 625 to 2,068 s each on 16 vCPUs (AMD EPYC).", "HSE06 levels in VASP, 4 runs (103 atoms): 98 to 170 s each on 16 vCPUs (AMD EPYC, Intel Xeon).", "r²SCAN optical spectrum in VASP, 4 runs (103 atoms): 401 to 750 s each on 16 vCPUs (AMD EPYC, Intel Xeon).", "melt and quench on the learned potential PET-MAD-S 1.6 (with VASP's single points, to correct its pressure), 2 runs (103 atoms): 4,504 to 7,052 s each on 4 vCPUs (AMD EPYC)."]}